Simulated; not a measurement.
{"formula": "Fe2B", "space_group": "I4/mcm", "property": "the formation energy and the cohesive energy", "method": {"name": "the RPA on formation and cohesion, starting from the crystal as relaxed in r²SCAN", "program": "VASP 6.6.1", "as_run": ["VASP calculated the energy by the RPA, with exact exchange, on r²SCAN's orbitals, for the structure that r²SCAN relaxed, and moved no atom."], "by_quantity": ["formation energy, cohesive energy: RPA"], "in_general": "Exact exchange plus correlation in the random-phase approximation (RPA), on r²SCAN's orbitals, for the relaxed crystal, its elements and most free atoms, without vibrations. It takes metals and magnets. In our tests it missed 41 measured formation enthalpies by 0.05 eV per atom on average, and r²SCAN by 0.07. Twelve light insulators' cohesive energies were 0.1 to 0.4 eV per atom below the measurements in Goldzak et al. (2022). VASP gives the exchange and correlation energies. In a second check, our DFT code repeats them for the crystal and most elements, but no free atom. Our own scripts combine and extrapolate runs with several cutoffs, k-meshes, boxes and frozen cores.", "caveats": ["In our two tests on magnetic alloys the RPA was no surer than r²SCAN: both came within 0.02 eV per atom of CoPt's measured formation enthalpy, and bound FePt about 0.1 too strongly.", "The error is judged from the changes with the k-mesh and from tests against a second program. The cohesive energy's error also has an allowance for the free atoms, which is largest, and partly a guess, for an open d shell. Both errors leave out the RPA's own error.", "The RPA's orbitals, r²SCAN's and not PBEsol's, were chosen here partly because they matched measured energies and volumes slightly better, in tests that may have included this crystal."]}, "notes": ["VASP calculated the energy by the RPA, with exact exchange, on r²SCAN's orbitals, for the structure that r²SCAN relaxed, and moved no atom.", "In our two tests on magnetic alloys the RPA was no surer than r²SCAN: both came within 0.02 eV per atom of CoPt's measured formation enthalpy, and bound FePt about 0.1 too strongly.", "The energy of Fe₂B is raised by an estimated 0.02 eV per atom, in step with its pure elements' when their magnetism is taken from PBEsol's orbitals, which give truer moments.", "Each code has its own such shift, which cancels in a formation energy as far as the atoms keep their elements' moments.", "The error is judged from the changes with the k-mesh and from tests against a second program. The cohesive energy's error also has an allowance for the free atoms, which is largest, and partly a guess, for an open d shell. Both errors leave out the RPA's own error. The calculations went as far as 125 k-points for Fe₂B, with reduced cutoffs on the finest mesh."], "values": {"formation_energy_by_the_RPA_in_eV_per_atom": -0.24, "cohesive_energy_by_the_RPA_in_eV_per_atom": 4.92}, "structure": {"cell": {"a": 5.09, "c": 4.238}, "sites": [["Fe", "8h", 0.1675, 0.6675, 0], ["B", "4a", 0, 0, 0.25]], "relaxed_in": "r²SCAN", "starting_structure": "a measured one from the Crystallography Open Database"}, "notes_on_the_results": {"notes": ["Formation energy by the RPA: −0.24 ± 0.06 eV per atom, from ferromagnetic bcc Fe (space group Im-3m) and α-rhombohedral B (space group R-3m), whose energies were found beforehand. r²SCAN makes the moments of metallic Fe too large, so the magnetic part of its energy is the RPA's on PBEsol's orbitals, which in VASP raises the metal's energy by 0.03 eV for each Fe atom. Solid Fe and B are as r²SCAN+rVV10 relaxed them.", "r²SCAN itself gives a formation energy of −0.243 eV per atom.", "Cohesive energy by the RPA: 4.92 ± 0.41 eV per atom, from free atoms, without zero-point motion. For comparison, it gives 4.2 ± 0.6 for ferromagnetic bcc Fe and 5.59 for α-rhombohedral B, in eV per atom.", "r²SCAN itself gives a cohesive energy of 5.42 eV per atom.", "Fe₂B was run with spin, in the magnetic order that it was relaxed in, and r²SCAN's orbitals give it up to 2.5 μB on an atom."], "on_the_method": {"uncertainty_of_the_calculation": {"formation energy": "0.06 eV per atom", "cohesive energy": "0.41 eV per atom"}}}, "run_times": {"this_calculation": ["Choice of k-meshes: 1 s on 4 vCPUs (AMD EPYC).", "VASP, r²SCAN ground state, 2 runs (6 atoms, spin-polarised): 28 s (16 k-points) and 15 min (18×18×18 k-mesh) on 16 vCPUs (AMD EPYC).", "VASP, RPA@r²SCAN total energy with its ground state (6 atoms, 16 k-points, 460 eV cutoff, all bands, 307 eV response cutoff, spin-polarised): 14 min on 32 vCPUs (Intel Xeon).", "VASP, RPA@r²SCAN total energy at reduced cutoffs with its ground state (6 atoms, 16 k-points, 380 eV cutoff, bands to 220 eV, 150 eV response cutoff, spin-polarised): 2.8 min on 16 vCPUs (AMD EPYC).", "VASP, RPA@r²SCAN total energy at reduced cutoffs with its ground state, 2 runs (6 atoms, 380 eV cutoff, bands to 220 eV, 150 eV response cutoff, spin-polarised): 7.3 min (4×4×4 k-mesh) and 14 min (5×5×5 k-mesh) on 32 vCPUs (AMD EPYC).", "Together these used 24 vCPU-hours."]}}